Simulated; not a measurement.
{"formula": "ICl3", "space_group": "P-1", "property": "Bader charges", "method": {"name": "r²SCAN+rVV10, with Bader's analysis of the density", "program": "our DFT code", "known_error": "In our tests on over 100 crystals, our DFT code's and VASP's mean charges of an element differed by 0.01 e in the median, and by about 0.3 e at most, in perchlorates, where our DFT code's match a calculation with all the electrons."}, "notes": ["Sites are numbered by element in the order of the structure's list, and are given only where an element's atoms differ by 0.05 e or more.", "A Bader charge is not an oxidation state: in a salt it's usually smaller, and in an alloy it also counts how the atoms share the space.", "Our own script averages the atoms' charges, and gives any maximum of the density on a bond between two like atoms of a non-metal or metalloid to those atoms.", "The values leave out spin–orbit coupling."], "caution": "The crystal's structure or ground state is in some doubt; see the notes after the results.", "structure": {"cell": {"a": 5.412, "b": 5.682, "c": 8.303, "alpha": 72.12, "beta": 77.56, "gamma": 80.85}, "sites": [["I", "2i", 0.1821, 0.0014, 0.1859], ["Cl", "2i", 0.1297, 0.2934, 0.86], ["Cl", "2i", 0.215, 0.7258, 0.462], ["Cl", "2i", 0.4592, 0.276, 0.2049]], "relaxed_in": "r²SCAN+rVV10", "starting_structure": "a measured one from the Crystallography Open Database"}, "values": {"mean_charges_e": {"I": 1.17, "Cl": -0.39}, "charges_of_unlike_sites_e": {"Cl1": -0.46, "Cl2": -0.35, "Cl3": -0.37}, "mean_basin_volumes_Å3": {"I": 26.6, "Cl": 29.9}}, "ground_state": {"method": "r²SCAN+rVV10", "program": "our DFT code", "energy_above_hull_meV_per_atom": 0, "magnetic_order": "none"}, "notes_on_the_results": {"notes": ["The remaining notes are on the crystal's structure and ground state.", "In our tests on crystals of molecules, so narrow a gap in r²SCAN+rVV10 was typically 25 to 40% narrower than HSE06's, which may itself be too narrow."]}, "run_times": {"this_property": ["Our DFT code, r²SCAN+rVV10 single point with Bader charges (8 atoms, 196 k-points): 8 s on 16 vCPUs (AMD EPYC)."]}}